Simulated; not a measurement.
{"formula": "ScFe2In", "space_group": "Pmma", "property": "orbital make-up of the electronic states", "method": {"name": "r²SCAN, with Löwdin's projections of the states", "program": "our DFT code", "known_error": "In our tests on 61 crystals, our DFT code and VASP agreed within 0.05 eV on a centre and 1 point on a share nine times in ten, but another choice of orbitals often changes a share by 10 to 60% of itself, and typically moves a centre by 0.1 eV, or by 0.3 for an early metal's d and 0.7 for a metal's p."}, "notes": ["Our DFT code projects the states on free atoms' orbitals, made orthogonal by Löwdin's method, and our own script averages over energy, so counts and shares are approximate.", "A shell's centre is the mean energy of the middle 80% of its filled states, over all its element's atoms, and its marks are the means around their 10% and 90% points. Its count includes its share of the bonds, so a formally empty shell has one too.", "Energies are from the Fermi level, and states are counted down to −12 eV, or −17 for Sc 3d, In 5s and In 5p. A shell may have gaps between its marks, so its centre is a mean and needn't be a level. Weight in a distant band can pull a mark far out, and the centre too.", "Densities of states are of both spins, and are converged to about 5%, except beside narrow peaks and in dips. Those at the Fermi level are averaged over about 0.1 eV, so beside a steep edge they take in its tail.", "The rest of the states lies in shells that aren't named, such as most elements' outer s, or in no orbital, as between the atoms. Most metals' empty p shells aren't projected on, so their neighbours' counts and shares take in part of that weight.", "The d shell of Sc is wide enough to take in part of the neighbours' states, so its weight in the filled states and at the Fermi level can be too high.", "These states are calculated without spin–orbit coupling, which would split In 5p.", "The remaining notes are on the crystal's structure and ground state.", "r²SCAN puts the magnetic metals Cr, Fe and Co too low in energy beside many of their compounds, so one that has been made can seem unstable, most of all where that element is among its competing phases.", "r²SCAN can give a metal moments that are too large, or that the real one lacks, and can choose the wrong order."], "caution": "The crystal's structure or ground state is in some doubt; see the notes after the results.", "values": {"filled_shells": {"Sc 3d": {"electrons_per_atom": 1.9, "centre_eV": -1.89, "lower_mark_eV": -4.8, "upper_mark_eV": -0.4}, "Fe 3d": {"electrons_per_atom": 6.8, "centre_eV": -2.48, "lower_mark_eV": -4.3, "upper_mark_eV": -0.8}, "In 5s": {"electrons_per_atom": 1.2, "centre_eV": -6.24, "lower_mark_eV": -8.2, "upper_mark_eV": -2.6}, "In 5p": {"electrons_per_atom": 2.6, "centre_eV": -2.88, "lower_mark_eV": -6.1, "upper_mark_eV": -0.8}}, "states_at_the_fermi_level_per_eV_per_atom": 0.62, "mean_states_per_eV_per_atom_in_ranges_from_the_fermi_level": {"−1.5 to 0 eV": 0.88, "−0.3 to 0 eV": 0.53, "0 to 0.3 eV": 0.74, "0 to 1.5 eV": 0.8}, "shares_at_the_fermi_level_percent": {"Fe 3d": 43, "Sc 3d": 31, "In 5p": 13, "In 5s": 1, "the rest": 11}, "states_at_the_fermi_level_per_eV_per_atom_of_its_element": {"Sc 3d": 0.77, "Fe 3d": 0.53, "In 5s": 0.036, "In 5p": 0.33}}, "structure": {"cell": {"a": 4.905, "b": 4.01, "c": 6.969}, "sites": [["Sc", "2e", 0.25, 0, 0.2886], ["Fe", "2b", 0, 0.5, 0], ["Fe", "2e", 0.25, 0, 0.9101], ["In", "2f", 0.25, 0.5, 0.6398]], "relaxed_in": "r²SCAN", "starting_structure": "a calculated one from the Alexandria database"}, "ground_state": {"method": "r²SCAN", "program": "our DFT code", "energy_above_hull_meV_per_atom": 78, "magnetic_order": "antiferromagnetic", "kind_of_order_is_decided_in_this_method": false}, "notes_on_the_results": {"notes": ["Within 1.5 eV of the Fermi level the density of states, per eV and atom and averaged over about 0.1 eV, is highest (1.26) at −1.30 eV. Within 1.5 eV of the Fermi level it is lowest (0.50) at +0.75 eV.", "The remaining notes are on the crystal's structure and ground state.", "The magnetic order is undecided, since the lowest states are too close to rank with confidence."]}, "run_times": {"this_property": ["Our DFT code, r²SCAN single point with density of states (16 atoms, 189 k-points, 1,120-point k-mesh for the density of states, spin-polarised): 66 s on 16 vCPUs (AMD EPYC)."]}}